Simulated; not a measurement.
{"formula": "Ba2As2Se5", "space_group": "P2_1", "property": "band gap under pressure", "method": {"name": "r²SCAN+rVV10, from cells of slightly less and more volume with the shape and atoms relaxed, at 0 K", "program": "dft", "known_error": "In our tests of r²SCAN on nine mostly stiff crystals without moments, the gap's dE/d ln V was on average 1.0 eV from the measured one and its dE/dP 7 meV per GPa, though a soft crystal's error per GPa can be many times that."}, "notes": ["The remaining notes are on the crystal's structure and ground state.", "The gap in r²SCAN+rVV10 is typically 20 to 30% too narrow, by our tests."], "structure": {"cell": {"a": 9.501, "b": 12.396, "c": 10.056, "beta": 117.61}, "sites": [["Ba", "2a", 0.0789, 0, 0.1434], ["Ba", "2a", 0.1759, 0.6577, 0.3456], ["Ba", "2a", 0.3308, 0.1611, 0.6469], ["Ba", "2a", 0.4169, 0.5078, 0.8408], ["As", "2a", 0.0368, 0.4259, 0.5126], ["As", "2a", 0.2185, 0.736, 0.007], ["As", "2a", 0.2296, 0.8509, 0.7494], ["As", "2a", 0.3996, 0.3087, 0.2619], ["Se", "2a", 0.042, 0.2486, 0.0184], ["Se", "2a", 0.0499, 0.6089, 0.6065], ["Se", "2a", 0.1162, 0.3309, 0.7404], ["Se", "2a", 0.2128, 0.0186, 0.8612], ["Se", "2a", 0.2602, 0.4091, 0.4714], ["Se", "2a", 0.2982, 0.5556, 0.1024], ["Se", "2a", 0.3359, 0.8932, 0.5692], ["Se", "2a", 0.3727, 0.8309, 0.2377], ["Se", "2a", 0.4368, 0.1328, 0.3688], ["Se", "2a", 0.4937, 0.2792, 0.0727]], "relaxed_in": "r²SCAN+rVV10", "starting_structure": "a measured one from the Crystallography Open Database"}, "values": {"gap_slope_with_pressure_meV_per_GPa": -66.1, "gap_slope_with_log_volume_eV": 1.96, "least_direct_gap_slope_with_log_volume_eV": 1.63, "hydrostatic_bulk_modulus_GPa": 29.7}, "ground_state": {"method": "r²SCAN+rVV10", "program": "dft", "energy_above_hull_meV_per_atom": 0, "band_gap_eV": 1.24, "magnetic_order": "none"}, "notes_on_the_results": {"notes": ["With 2% less and more volume (steps of 0.02 in ln V), and the shape and atoms relaxed, the pressure changes by +0.63 and −0.56 GPa, which is a bulk modulus of 29.7 GPa. Each 1% of volume changes a by 0.28%, b by 0.32% and c by 0.36%, and the angles too.", "The r²SCAN+rVV10 gap changes by −40 meV when squeezed and by +39 meV when stretched, so dE/d ln V is 1.96 eV and dE/dP is −66.1 meV per GPa.", "The least direct gap changes by −33 meV when squeezed and by +32 meV when stretched, so its dE/d ln V is 1.63 eV and its dE/dP is −55.0 meV per GPa."]}, "run_times": {"this_property": ["r²SCAN+rVV10 relaxation in a fixed cell, 7 runs (36 atoms, 40 k-points): from 65 s (3 steps) to 3.8 min (7 steps) on 16 vCPUs (AMD EPYC), summing to 18 min.", "r²SCAN+rVV10 single point with band energies, 3 runs (36 atoms, 12 k-points, bands at 69 k-points): 74 s to 1.9 min each on 16 vCPUs (AMD EPYC), summing to 4.8 min.", "Together these used 6.0 vCPU-hours."]}}